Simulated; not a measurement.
{"formula": "Mg3PdCu2In3", "space_group": "P-62m", "property": "electric field gradients and quadrupole couplings", "method": {"name": "r²SCAN", "program": "dft", "known_error": "In our tests on 74 crystals, 83 quadrupole couplings of various elements lay typically 10% from the measured ones, and within 25% four times in five, though small ones can be far off."}, "notes": ["Spin–orbit coupling is left out, which can move the gradients at and beside In. In our tests it moved some heavy elements' by next to nothing, and Bi's in Bi₂Se₃ by over half."], "caution": "Some of these results are doubtful; see the notes after them.", "values": {"sites": null}, "structure": {"cell": {"a": 7.681, "c": 3.201}, "sites": [["Mg", "3f", 0.279, 0, 0], ["Pd", "1b", 0, 0, 0.5], ["Cu", "2c", "1/3", "2/3", 0], ["In", "3g", 0.6202, 0, 0.5]], "relaxed_in": "r²SCAN", "starting_structure": "a calculated one from the Alexandria database"}, "ground_state": {"method": "r²SCAN", "program": "dft", "energy_above_hull_meV_per_atom": 65, "magnetic_order": "none"}, "notes_on_the_results": {"notes": ["The gradients are for atoms at rest. Vzz is the tensor's principal value of largest size, in 10²¹ V/m², and η its asymmetry. C_Q is the size of eQVzz/h, for ⁶³Cu, which has spin 3/2 and Q = −220 mb (Stone, IAEA, INDC(NDS)-0833, 2021). None is given as a value, since a gradient at Cu didn't settle.", "The gradient at Cu didn't settle, since its Vzz of about +0.57 changes by 0.15 on a coarser mesh of k-points.", "Vzz at other sites: Mg −0.89, Pd +1.77, In +6.44.", "At another element's site that isn't called unsure, a coarser mesh of k-points may change the gradient by up to a quarter, or by 0.04 × 10²¹ V/m² where it is small."]}, "run_times": {"this_property": ["r²SCAN single point with electric field gradients (9 atoms, 3,025 k-points): 23 s on 16 vCPUs (AMD EPYC).", "r²SCAN single point with electric field gradients (9 atoms, 1,620 k-points): 43 s on 4 vCPUs (AMD EPYC).", "Together these used 9.0 vCPU-minutes."]}}